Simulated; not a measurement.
{"formula": "CaMn3Ge2", "space_group": "P6_3/mmc", "property": "Bader charges", "method": {"name": "r²SCAN, with Bader's analysis of the density", "program": "our DFT code", "known_error": "In our tests on over 100 crystals, our DFT code's and VASP's mean charges of an element differed by 0.01 e in the median, and by about 0.3 e at most, in perchlorates, where our DFT code's match a calculation with all the electrons."}, "notes": ["Sites are numbered by element in the order of the structure's list, and are given only where an element's atoms differ by 0.05 e or more.", "A Bader charge is not an oxidation state: in a salt it's usually smaller, and in an alloy it also counts how the atoms share the space.", "Our own script averages the atoms' charges, and gives any maximum of the density on a bond between two like atoms of a non-metal or metalloid to those atoms.", "Electrons between the atoms, as in an electride, count as an atom's unless the density has a maximum there.", "The remaining notes are on the crystal's structure and ground state.", "r²SCAN can give a metal moments that are too large, or that the real one lacks, and can choose the wrong order.", "r²SCAN's large moments on Mn made several metals' volumes over 5% too large in our tests."], "values": {"mean_charges_e": {"Ca": 1.41, "Mn": 0.37, "Ge": -1.27}, "charges_of_unlike_sites_e": {"Mn1": 0.46, "Mn2": 0.33}, "mean_basin_volumes_Å3": {"Ca": 14.6, "Mn": 14.7, "Ge": 26.5}}, "structure": {"cell": {"a": 4.267, "c": 14.163}, "sites": [["Ca", "2b", 0, 0, 0.25], ["Mn", "2a", 0, 0, 0], ["Mn", "4f", "1/3", "2/3", 0.0744], ["Ge", "4f", "1/3", "2/3", 0.6145]], "relaxed_in": "r²SCAN", "starting_structure": "a calculated one from the Alexandria database"}, "ground_state": {"method": "r²SCAN", "program": "our DFT code", "energy_above_hull_meV_per_atom": 62, "magnetic_order": "ferrimagnetic"}, "run_times": {"this_property": ["Our DFT code, r²SCAN single point with Bader charges (12 atoms, 576 k-points, spin-polarised): 25 s on 16 vCPUs (AMD EPYC)."]}}